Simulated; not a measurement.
{"formula": "Na2Er2B2TeO10", "space_group": "P2_1/c", "property": "elastic stiffness", "method": {"name": "r²SCAN, from the stresses under strains of about 1% with the atoms relaxed, at 0 K", "program": "our DFT code", "known_error": "In our tests of r²SCAN on semiconductors and insulators without moments, the bulk modulus was typically 6% from the measured one (167 crystals), and the shear modulus 4%, mostly too high (57)."}, "notes": ["The constants are the independent ones, in Voigt's notation, with x along a and y in the plane of a and b.", "The first three moduli are a polycrystal's, as Hill's means of Reuss's and Voigt's bounds, and they give the sound speeds and the Debye temperature. The hydrostatic bulk modulus is a single crystal's, in the limit of zero pressure. The minimum conductivity is Cahill's estimate of what vibrations alone would carry in the same solid fully disordered, at high temperature, and isn't the crystal's.", "An elastically stable crystal can still have unstable vibrations.", "With 4f held in the core, any softening from those electrons' order or their response to a strain is left out. In our tests on 19 such crystals of trivalent lanthanides, eight of them elements, the bulk modulus was typically 4% from the measured one.", "The values leave out spin–orbit coupling.", "The remaining notes are on the crystal's structure and ground state.", "Er is calculated as trivalent, with its 4f electrons held in the core, so their moment and levels are left out. Its PAW file is pslibrary's, regenerated with an added f projector that was set by agreement with VASP.", "The gap in r²SCAN is usually too narrow, but the 4f levels that are left out, above all Pr's and Tb's, can really lie inside a wide gap, and make the real one narrower still.", "The ground state's values with spin–orbit coupling are our DFT code's without it, plus the changes that VASP finds in r²SCAN, since our DFT code can't add it with our PAW files that hold 4f electrons in the core."], "structure": {"cell": {"a": 6.267, "b": 9.862, "c": 6.685, "beta": 103.7}, "sites": [["Na", "4e", 0.414, 0.1106, 0.8308], ["Er", "4e", 0.1263, 0.6667, 0.0225], ["B", "4e", 0.3372, 0.0998, 0.372], ["Te", "2a", 0, 0, 0], ["O", "4e", 0.006, 0.1508, 0.8219], ["O", "4e", 0.1609, 0.6167, 0.3628], ["O", "4e", 0.1975, 0.0609, 0.4905], ["O", "4e", 0.2915, 0.0615, 0.1622], ["O", "4e", 0.4794, 0.6726, 0.0542]], "relaxed_in": "r²SCAN", "starting_structure": "a measured one from the Crystallography Open Database"}, "values": {"bulk_modulus_GPa": 113, "shear_modulus_GPa": 50.8, "young_modulus_GPa": 133, "poisson_ratio": 0.3, "elastically_stable": true, "elastic_constants_GPa": {"C11": 180, "C12": 88.2, "C13": 65.7, "C22": 199, "C23": 68.4, "C33": 210, "C44": 49.1, "C55": 46.0, "C66": 50.3, "C15": -3.2, "C25": 9.2, "C35": -35.6, "C46": 3.1}, "density_g_per_cm3": 5.71, "hydrostatic_bulk_modulus_GPa": 112, "bulk_modulus_bounds_GPa": [112, 115], "shear_modulus_bounds_GPa": [48.1, 53.5], "universal_anisotropy_index": 0.58, "bulk_over_shear_modulus": 2.23, "young_moduli_along_x_y_z_GPa": [134, 141, 147], "linear_compressibilities_along_x_y_z_per_TPa": [3.22, 2.32, 3.41], "longitudinal_sound_speed_km_per_s": 5.63, "transverse_sound_speed_km_per_s": 2.98, "mean_sound_speed_km_per_s": 3.34, "debye_temperature_K": 436, "minimum_lattice_thermal_conductivity_W_per_m_K": 1.2}, "ground_state": {"method": "r²SCAN", "program": "our DFT code", "energy_above_hull_meV_per_atom": 0, "magnetic_order_without_4f_moments": "none"}, "run_times": {"this_property": ["Our DFT code, r²SCAN relaxation in a fixed cell for the elastic constants (34 atoms, 48 k-points, 6 steps): 5 s on one H100 GPU.", "Our DFT code, r²SCAN relaxation in a fixed cell for the elastic constants, 8 runs (34 atoms, 48 k-points): from 17 s (3 steps) to 64 s (6 steps) on 16 vCPUs (AMD EPYC), summing to 4.3 min.", "Together these used 69 vCPU-minutes and 5 s of an H100."]}}